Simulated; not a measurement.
{"formula": "LaZr4Se8", "space_group": "R-3m", "property": "relaxed structure and formation energy", "method": {"name": "r²SCAN+rVV10", "program": "dft"}, "notes": ["A learned potential took the relaxation's first steps, and DFT finished it. No distortion of lower symmetry was looked for, except any that an order of spins or orbitals brings, so the crystal may be unstable against one.", "The hull is built from a list of measured and predicted phases of these elements, in the same method. Most of those were relaxed by a learned potential and then loosely by DFT, which in a few left the potential's cell as it was.", "In our tests the cohesive energies of 22 transition metals missed by 0.4 eV per atom on average, and a compound carries its elements' errors in proportion.", "The states at the Fermi level are averaged over about 0.1 eV.", "A label such as Zr1 counts that element's sites, in the structure's order.", "Our list of phases has no other structure of this formula, so none was compared."], "structure": {"cell": {"a": 7.559, "c": 21.013}, "sites": [["La", "3a", 0, 0, 0], ["Zr", "3b", 0, 0, 0.5], ["Zr", "9d", 0.5, 0, 0.5], ["Se", "6c", 0, 0, 0.242], ["Se", "18h", 0.162, 0.838, 0.5774]], "relaxed_in": "r²SCAN+rVV10", "before_relaxation": {"source": "a calculated one from the Alexandria database", "space_group": "R-3m", "cell": {"a": 7.586, "c": 21.404}, "sites": [["La", "3a", 0, 0, 0], ["Zr", "3b", 0, 0, 0.5], ["Zr", "9d", 0.5, 0, 0.5], ["Se", "6c", 0, 0, 0.2411], ["Se", "18h", 0.1625, 0.8375, 0.5772]]}}, "values": {"formation_energy_eV_per_atom": -1.719, "energy_above_hull_meV_per_atom": 33, "cohesive_energy_eV_per_atom": 5.55, "band_gap_eV": 0.0, "states_at_fermi_level_per_eV_per_atom": 0.35, "unenhanced_sommerfeld_coefficient_mJ_per_K2_per_mol_of_atoms": 0.82, "density_g_per_cm3": 5.44, "volume_Å3_per_atom": 26.66, "magnetic_order": "none", "dimensions_of_bonding": 3, "is_polar": false, "nearest_neighbours_Å": {"Zr–Se": 2.67, "La–Se": 2.93}, "neighbours": {"La": "6 Se at 2.93 Å [LaSe₆ octahedron, angles 83 to 97°]", "Zr1": "6 Se at 2.67 Å [ZrSe₆ octahedron, angles 87 to 93°]", "Zr2": "6 Se (2 at 2.70 and 4 at 2.75 Å) [ZrSe₆ octahedron]", "Se1": "3 Zr at 2.70 Å", "Se2": "3 Zr (1 at 2.67 and 2 at 2.75 Å) and 1 La at 2.93 Å"}, "shortest_distances_of_other_pairs_Å": {"Zr–Zr": 3.78}, "lowest_mixture_of_other_formulas": [{"formula": "Zr2Se3", "space_group": "Cc", "share_of_atoms": 0.577, "formation_energy_eV_per_atom": -1.602, "structure_is_by_analogy": true}, {"formula": "La2ZrSe5", "space_group": "Pnma", "share_of_atoms": 0.308, "formation_energy_eV_per_atom": -2.102, "structure_is_from": "the Materials Project"}, {"formula": "ZrSe2", "space_group": "P-3m1", "share_of_atoms": 0.115, "formation_energy_eV_per_atom": -1.57, "structure_is_from": "the Materials Project"}], "energy_above_that_mixture_meV_per_atom": 33}, "notes_on_the_results": {"notes": ["Through its 6 Se, La shares edges with 6 Zr, and corners with 6 Zr. Through its 6 Se, Zr1 shares edges with 6 Zr, and corners with 6 La. Through its 6 Se, Zr2 shares edges with 2 La and 6 Zr.", "The formation energy is relative to double hcp La, ω-Zr (lower in r²SCAN+rVV10 than its usual form) and trigonal Se.", "The relaxed crystal is itself among the listed phases, one from Alexandria.", "No lower state came from starting with parallel or opposed spins. The first, coarse run had moments, which died in the relaxation."], "on_the_method": {"known_error": "On compounds with a large volume per atom in our tests, it missed measured formation enthalpies by 0.06 eV per atom and volumes by 1.7% on average. Its competing phases and elements may have used any of our builds. Put on one zero, their energies agreed within 0.13 meV per atom in nine of ten, but about one magnetic run in fifty ended in another state."}}, "run_times": {"relaxation_and_ground_state": ["The learned potential PET-MAD, first guess at the structure, which DFT may not use (13 atoms): 11 s on 4 vCPUs (AMD EPYC).", "r²SCAN+rVV10 single point, 2 runs (13 atoms): 10 s (100 k-points, light settings) and 12 s (3×3×3 k-mesh, spin-polarised) on 4 vCPUs (AMD EPYC).", "r²SCAN+rVV10 single point, 9 runs: from 8 s (13 atoms, 100 k-points, spin-polarised, light settings) to 14 s (26 atoms, 50 k-points, spin-polarised, light settings) on 16 vCPUs (AMD EPYC), summing to 98 s.", "r²SCAN+rVV10 relaxation, 2 runs (13 atoms, 5×5×5 k-mesh, spin-polarised, 6 steps): 20 to 22 s each on 16 vCPUs (AMD EPYC).", "r²SCAN+rVV10 single point with band energies (13 atoms, 162 k-points, bands at 90 k-points): 16 s on 16 vCPUs (AMD EPYC).", "Together these used 44 vCPU-minutes."]}}